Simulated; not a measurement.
{"formula": "Cu3Nb2O8", "space_group": "P-1", "property": "lattice thermal conductivity", "of": {"temperature_K": 300}, "method": {"name": "the phonons' Boltzmann equation with three-phonon, four-phonon and isotope scattering but none by spins, and wave-like tunnelling between branches, on forces from r²SCAN", "program": "The DFT code, phono3py 4.13 and FourPhonon 1.3, with our own scripts for the force constants", "known_error": "In our test of r²SCAN near 300 K on 44 crystals that are bonded in three dimensions, it lay typically 13% above single crystals' measured values and 50% above polycrystals', and one in ten was off by a factor of 2. None of those was a metal or a magnet, or held hydrogen."}, "notes": ["The crystal is taken as perfectly ordered, and any mixing of its elements on one kind of site, as in a solid solution, would usually lower the conductivity, and greatly if their masses differ widely.", "The conductivity is a mean over directions, for the perfect lattice as it is at 0 K, whether or not that survives to this temperature.", "The force constants were fitted to the forces in 70 randomly displaced supercells, with Born charges found by perturbation theory with PBEsol+U, on the crystal as relaxed in that, with a U of 7 eV on Cu.", "The forces are those of the antiferromagnetic state that was calculated, at 0 K. Heat that the spins carry is left out, and so is their scattering of phonons. That scattering would lower the lattice's part, above all where the spins are disordered. In our test at 300 K, MnF₂, MnO and MnTe, and NiO and Fe₂O₃ with a U, came out at 0.7 to 1.4 times their measured conductivities, but Cr₂O₃ at 3.4 times.", "The strongest bonds set the cubic forces' share, which says little of a loosely held atom.", "The carriers' medians are weighted by the heat that each mode carries, and that of the free path needn't be the product of the other two. These medians follow whichever modes still carry the heat, so more scattering can raise them.", "The carriers' speed along a direction is only its part that way, and the figures that name no direction are of the mean.", "Branches are counted from the lowest at each wavevector.", "The phonons' mesh has 567 wavevectors, and a listed mode's share of the heat is that of all its equivalent wavevectors together. The modes nearest Γ also stand for the longer waves that the mesh misses, so their shares, and those of the lowest frequencies, depend on the mesh.", "Tunnelling between branches is in the conductivity, and is left out of the shares of the heat and of the medians.", "An element's sites are numbered in the order in which the structure lists them.", "The heat capacity and the diffusivity too are the vibrations' alone.", "Wavevectors q are in the reciprocal axes of the conventional cell.", "The remaining notes are on the crystal's structure and ground state.", "A crystal with this formula and space group has been made, but this one began from another, predicted structure, and needn't have the same arrangement of atoms.", "r²SCAN can choose the wrong magnetic order, or give one to a crystal that really has none."], "caution": "The crystal's structure or ground state is in some doubt; see the notes after the results.", "structure": {"cell": {"a": 5.714, "b": 5.289, "c": 6.477, "alpha": 79.1, "beta": 95.11, "gamma": 65.28}, "sites": [["Cu", "1a", 0, 0, 0], ["Cu", "2i", 0.2697, 0.154, 0.3383], ["Nb", "2i", 0.3623, 0.367, 0.8364], ["O", "2i", 0.0984, 0.6996, 0.6807], ["O", "2i", 0.2457, 0.1456, 0.0383], ["O", "2i", 0.314, 0.6083, 0.1068], ["O", "2i", 0.3866, 0.1655, 0.6195]], "relaxed_in": "r²SCAN", "starting_structure": "a calculated one from the Open Quantum Materials Database"}, "values": {"conductivity_W_per_m_K": 3.6, "conductivity_by_axis_W_per_m_K": {"a": 3.9, "b": 2.9, "c": 4.0}, "principal_conductivities_W_per_m_K": [1.9, 3.8, 5.0], "isotopically_pure_conductivity_W_per_m_K": 3.6, "conductivity_in_100_nm_grains_W_per_m_K": 2.9, "conductivity_by_axis_within_one_100_nm_grain_W_per_m_K": {"a": 3.1, "b": 2.4, "c": 3.4}, "frequency_below_which_heat_is_carried_in_100_nm_grains_cm-1": {"50%": 65, "90%": 258}, "percent_of_heat_by_the_lowest_three_branches_in_100_nm_grains": 62, "lattice_thermal_diffusivity_mm2_per_s": 1.5, "isochoric_heat_capacity_MJ_per_m3_K": 2.41, "heat_carriers": {"median_free_path_nm": 14, "median_speed_km_per_s": 2.6, "median_lifetime_ps": 4.7, "percent_of_heat_capacity_that_carries_half_the_heat": 1.6}, "heat_carriers_along_the_best_direction": {"median_speed_km_per_s": 2.1, "median_lifetime_ps": 4.7, "percent_of_heat_capacity_that_carries_half_the_heat": 1.1}, "heat_carriers_along_the_worst_direction": {"median_speed_km_per_s": 1.4, "median_lifetime_ps": 4.8, "percent_of_heat_capacity_that_carries_half_the_heat": 1.1}, "frequency_below_which_heat_is_carried_cm-1": {"50%": 53, "90%": 234}, "percent_of_heat_by_frequency_cm-1": {"0 to 50": 47, "50 to 100": 27, "100 to 150": 9, "150 to 200": 5, "200 to 250": 3, "250 to 300": 3, "300 to 350": 1, "over 350": 4}, "percent_of_heat_by_branch": {"1": 23, "2": 27, "3": 18, "4": 4, "5": 4, "6": 2, "7 to 39": 21}, "modes_that_carry_the_most_heat": [{"branch": 2, "at": "q = (1/9, 1/9, 0)", "equivalent_wavevectors": 2, "frequency_cm-1": 20, "speed_km_per_s": 3.9, "lifetime_ps": 42, "percent_of_heat": 3.2}, {"branch": 2, "at": "q = (1/9, 0, 0)", "equivalent_wavevectors": 2, "frequency_cm-1": 23, "speed_km_per_s": 3.1, "lifetime_ps": 52, "percent_of_heat": 2.3}, {"branch": 2, "at": "q = (0, 1/9, 0)", "equivalent_wavevectors": 2, "frequency_cm-1": 28, "speed_km_per_s": 3.7, "lifetime_ps": 32, "percent_of_heat": 2.1}, {"branch": 3, "at": "q = (1/9, 0, 0)", "equivalent_wavevectors": 2, "frequency_cm-1": 48, "speed_km_per_s": 6.4, "lifetime_ps": 8.9, "percent_of_heat": 1.7}, {"branch": 3, "at": "q = (1/9, 1/9, 0)", "equivalent_wavevectors": 2, "frequency_cm-1": 41, "speed_km_per_s": 4.8, "lifetime_ps": 14, "percent_of_heat": 1.6}, {"branch": 3, "at": "q = (1/9, 0, −1/7)", "equivalent_wavevectors": 2, "frequency_cm-1": 45, "speed_km_per_s": 5.1, "lifetime_ps": 12, "percent_of_heat": 1.5}, {"branch": 3, "at": "q = (0, 1/9, 0)", "equivalent_wavevectors": 2, "frequency_cm-1": 30, "speed_km_per_s": 5.2, "lifetime_ps": 11, "percent_of_heat": 1.4}, {"branch": 2, "at": "q = (0, 1/9, 1/7)", "equivalent_wavevectors": 2, "frequency_cm-1": 29, "speed_km_per_s": 3.1, "lifetime_ps": 29, "percent_of_heat": 1.3}], "heat_capacity_weighted_anharmonic_linewidth_percent_of_frequency": 3.3, "cubic_forces_at_classical_thermal_displacements_percent_of_harmonic": 16, "four_phonon_percent_of_heat_carrying_phonons_scattering": 15, "tunnelling_percent_of_conductivity": 12}, "measured": ["Measured: thermal conductivity 6.1 W/(m K) (polycrystal, 95% dense, 295 K, xenon flash)."], "ground_state": {"method": "r²SCAN", "program": "dft", "energy_above_hull_meV_per_atom": 89, "magnetic_order": "antiferromagnetic"}, "notes_on_the_results": {"notes": ["The direction of the lowest principal value lies 38° from the normal to a and c.", "The conductivity would be 18% higher without four-phonon scattering, and 1% lower in the relaxation-time approximation.", "Our own correction for the longest sound waves, which phono3py's mesh samples poorly, gives 10% of the conductivity.", "The grains' walls are taken to scatter every phonon. The conductivity in grains includes 0.42 W/(m K) of tunnelling, which was calculated again with the walls' scattering added to the modes' widths. The values by axis within one grain include tunnelling.", "Tunnelling isn't calculated again for the mean values without four-phonon scattering and with one isotope of each element, but is held at 0.42 W/(m K).", "By the fitted force constants, the lowest optical mode at Γ is 61 cm⁻¹, with 65% of its kinetic energy on Cu (47% on Cu2 and 18% on Cu1) and 27% on O (12% on O3); and the lowest mode of the waves that double the cell, at q = (1/2, 1/2, 0), is 18 cm⁻¹, with 53% of its kinetic energy on Cu (53% on Cu2), 25% on O (13% on O4) and 23% on Nb. Under 40 cm⁻¹ the fit can be off by tens of cm⁻¹, and can hide a weak instability. A mode can be low because its atoms are heavy, so these shares needn't show which atom is held most loosely.", "A separate calculation of its harmonic spectrum, by frozen waves, found no imaginary mode at its own wavevectors.", "The remaining notes are on the crystal's structure and ground state.", "The crystal's relaxation moved far from the starting structure.", "Another structure of this formula, one from the Materials Project in space group P-1 too but with its atoms arranged differently, lies 60 meV per atom below the crystal.", "Without a U, the gap in r²SCAN of a compound with moments on an open d shell can be several times too narrow."]}, "run_times": {"this_property": ["Drawing of randomly displaced supercells: 3 s on 4 vCPUs (AMD EPYC).", "r²SCAN single point, 74 runs (spin-polarised): from 33 s (78 atoms, 6 k-points) to 3.0 min (130 atoms, 12 k-points) on 16 vCPUs (AMD EPYC), summing to 89 min.", "PBEsol+U single point, 3 runs (26 atoms, spin-polarised): from 10 s (36 k-points) to 34 s (128 k-points) on 16 vCPUs (AMD EPYC), summing to 54 s.", "PBEsol+U search for the lowest filling of the orbitals (26 atoms, 8 k-points, spin-polarised, light settings): 35 s on 4 vCPUs (AMD EPYC).", "PBEsol+U relaxation, 2 runs (26 atoms, 36 k-points, spin-polarised): 13 s (2 steps) and 41 s (13 steps) on 16 vCPUs (AMD EPYC).", "PBEsol+U single point with band energies, 3 runs (26 atoms, 128 k-points, spin-polarised): from 30 s (bands at 30 k-points) to 48 s (bands at 101 k-points) on 16 vCPUs (AMD EPYC), summing to 1.9 min.", "PBEsol+U DFPT permittivity and Born charges with their ground state (26 atoms, 48 k-points, 64-point k-mesh for the field's response in a reduced basis, spin-polarised): 8.9 min on 16 vCPUs (AMD EPYC).", "phono3py and FourPhonon, phonon Boltzmann transport with three-phonon scattering and randomly sampled four-phonon processes, after a fit of force constants to given forces (13 atoms, 567 three-phonon q-points): 6.1 min on 16 vCPUs (AMD EPYC).", "Together these used 29 vCPU-hours."]}}